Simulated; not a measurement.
{"formula": "La3Pd2Sn2", "space_group": "Pbcm", "property": "Bader charges", "method": {"name": "r²SCAN, with Bader's analysis of the density", "program": "our DFT code", "known_error": "In our tests on over 100 crystals, our DFT code's and VASP's mean charges of an element differed by 0.01 e in the median, and by about 0.3 e at most, in perchlorates, where our DFT code's match a calculation with all the electrons."}, "notes": ["Sites are numbered by element in the order of the structure's list, and are given only where an element's atoms differ by 0.05 e or more.", "A Bader charge is not an oxidation state: in a salt it's usually smaller, and in an alloy it also counts how the atoms share the space.", "Our own script averages the atoms' charges, and gives any maximum of the density on a bond between two like atoms of a non-metal or metalloid to those atoms.", "Electrons between the atoms, as in an electride, count as an atom's unless the density has a maximum there.", "The values leave out spin–orbit coupling."], "caution": "The crystal's structure or ground state is in some doubt; see the notes after the results.", "structure": {"cell": {"a": 6.073, "b": 8.773, "c": 13.958}, "sites": [["La", "4d", 0.1361, 0.24, 0.25], ["La", "8e", 0.3429, 0.5997, 0.0985], ["Pd", "8e", 0.1183, 0.5442, 0.5893], ["Sn", "4c", 0.1804, 0.25, 0], ["Sn", "4d", 0.3612, 0.892, 0.25]], "relaxed_in": "r²SCAN", "starting_structure": "a calculated one from the Alexandria database"}, "values": {"mean_charges_e": {"La": 1.33, "Pd": -1.05, "Sn": -0.95}, "charges_of_unlike_sites_e": {"Sn1": -0.77, "Sn2": -1.13}, "mean_basin_volumes_Å3": {"La": 24.9, "Pd": 24.3, "Sn": 31.4}}, "ground_state": {"method": "r²SCAN", "program": "our DFT code", "energy_above_hull_meV_per_atom": 9, "magnetic_order": "ferromagnetic", "kind_of_order_is_decided_in_this_method": false}, "notes_on_the_results": {"notes": ["The remaining notes are on the crystal's structure and ground state.", "The magnetic order is undecided, since a rougher run with opposed spins, which are slight within the atomic spheres, ended near or below parallel spins and wasn't followed up. DFT often gives a metal weak moments that the real one lacks, so this one's may not be real."]}, "run_times": {"this_property": ["Our DFT code, r²SCAN single point with Bader charges (28 atoms, 120 k-points, spin-polarised): 4.2 min on 16 vCPUs (Intel Xeon)."]}}